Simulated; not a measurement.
{"formula": "CoPt5P", "space_group": "P4/mmm", "property": "electric field gradients and quadrupole couplings", "method": {"name": "r²SCAN", "program": "dft", "known_error": "In our tests on 74 crystals, none a known magnet or with a U, 83 quadrupole couplings lay typically 10% from the measured ones, but small ones can be far off, and in four salts with nearly degenerate d orbitals Fe's Mössbauer splittings were mostly 1.6 to 3 times too large."}, "notes": ["The gradients are for atoms at rest. Vzz is the tensor's principal value of largest size. A coupling is the size of eQVzz/h, for the isotope's tabulated quadrupole moment Q (Stone, IAEA, INDC(NDS)-0833, 2021). A site's number counts its element's sites in the structure's order.", "Spin–orbit coupling is left out, which can move the gradients at and beside Pt. In our tests it moved some heavy elements' by next to nothing, and Bi's in Bi₂Se₃ by over half.", "The remaining notes are on the crystal's structure and ground state.", "r²SCAN can give a metal moments that are too large, or that the real one lacks, and can choose the wrong order."], "caution": "Some of these results are doubtful; see the notes after them.", "structure": {"cell": {"a": 3.88, "c": 6.923}, "sites": [["Co", "1a", 0, 0, 0], ["Pt", "1c", 0.5, 0.5, 0], ["Pt", "4i", 0, 0.5, 0.2885], ["P", "1d", 0.5, 0.5, 0.5]], "relaxed_in": "r²SCAN", "starting_structure": "a calculated one from the Alexandria database"}, "values": {"sites": {"Co": {"Vzz_1e21_V_per_m2": 1.6, "asymmetry": 0.03, "Vzz_axis": "along c", "isotope": "59Co", "quadrupole_coupling_size_MHz": 16.3, "highest_NQR_line_MHz": 3.48}, "Pt1": {"Vzz_1e21_V_per_m2": null}, "Pt2": {"Vzz_1e21_V_per_m2": null}, "P": {"Vzz_1e21_V_per_m2": 1.4, "asymmetry": 0.0}}}, "ground_state": {"method": "r²SCAN", "program": "dft", "energy_above_hull_meV_per_atom": 0, "magnetic_order": "antiferromagnetic"}, "notes_on_the_results": {"notes": ["In 10²¹ V/m², Vzz comes out as −4.48 (asymmetry 0.17) at Pt1 and +3.07 (asymmetry 0.31) at Pt2. That isn't given as a value, since it's what is left of large parts that cancel, on which our codes have disagreed.", "By Löwdin's projections, Co's d orbitals hold 7.48 electrons, and dxy + dx²−y² − (dxz + dyz)/2 − dz² is +0.04, with z along the axis of Vzz. These counts move charge from anions to cations, so they compare only between sites with like neighbours, and to about 0.03 electron. A positive imbalance makes Vzz more positive, but uneven p orbitals, which aren't counted, often outweigh it.", "At P, a coarser mesh of k-points may change the gradient by up to a quarter, or by 0.04 × 10²¹ V/m² where it is small.", "The gradients are those of the magnetic state, whose order, uneven filling of the orbitals or slight distortion can give a site a gradient or an asymmetry that the structure's symmetry forbids. Where it makes a site's atoms differ, the largest is given. Vzz runs from +2.83 to +3.07 at Pt2. An NQR line leaves out the hyperfine field of that order, which would split it."]}, "run_times": {"this_property": ["r²SCAN single point with electric field gradients, 2 runs (28 atoms, spin-polarised): 69 s (128 k-points) and 2.2 min (264 k-points) on 16 vCPUs (AMD EPYC).", "r²SCAN single point (28 atoms, 256 k-points, spin-polarised): 3.0 min on 16 vCPUs (AMD EPYC).", "Together these used 1.7 vCPU-hours."]}}